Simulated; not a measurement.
{"formula": "AgScSnS3", "space_group": "Cmcm", "property": "elastic stiffness", "method": {"name": "r²SCAN, from the stresses under strains of about 1% with the atoms relaxed, at 0 K", "program": "dft", "known_error": "In our tests of r²SCAN on semiconductors and insulators without moments, the bulk modulus was typically 6% from the measured one (167 crystals), and the shear modulus 4%, mostly too high (57)."}, "notes": ["The constants are the independent ones, in Voigt's notation, with x along a and y in the plane of a and b.", "The first three moduli are a polycrystal's, as Hill's means of Reuss's and Voigt's bounds, and they give the sound speeds and the Debye temperature. The hydrostatic bulk modulus is a single crystal's, in the limit of zero pressure. The minimum conductivity is Cahill's estimate of what vibrations alone would carry in the same solid fully disordered, at high temperature, and isn't the crystal's.", "An elastically stable crystal can still have unstable vibrations.", "The values leave out spin–orbit coupling.", "The remaining notes are on the crystal's structure and ground state.", "r²SCAN puts Cu's and Ag's filled d levels too high, so such a compound's gap is typically 0.6 to 1.1 eV too narrow, and can close."], "caution": "Some of these results are doubtful; see the notes after them.", "structure": {"cell": {"a": 3.763, "b": 14.116, "c": 10.175}, "sites": [["Ag", "4c", 0, 0.3369, 0.25], ["Sc", "4a", 0, 0, 0], ["Sn", "4c", 0, 0.6721, 0.25], ["S", "4c", 0, 0.0434, 0.25], ["S", "8f", 0, 0.3758, 0.0192]], "relaxed_in": "r²SCAN", "starting_structure": "a calculated one from the Open Quantum Materials Database"}, "values": {"bulk_modulus_GPa": 45.7, "shear_modulus_GPa": 23.5, "young_modulus_GPa": 60.2, "poisson_ratio": 0.28, "elastically_stable": true, "elastic_constants_GPa": {"C11": 89.1, "C12": 22.3, "C13": 32.7, "C22": 43.0, "C23": 36.7, "C33": 165, "C44": 13.9, "C55": 25.3, "C66": 23.3}, "density_g_per_cm3": 4.52, "hydrostatic_bulk_modulus_GPa": 38.0, "bulk_modulus_bounds_GPa": [38.0, 53.4], "shear_modulus_bounds_GPa": [20.8, 26.2], "universal_anisotropy_index": 1.7, "bulk_over_shear_modulus": 1.95, "young_moduli_along_x_y_z_GPa": [76.1, 32.1, 131], "linear_compressibilities_along_x_y_z_per_TPa": [6.13, 19.7, 0.47], "longitudinal_sound_speed_km_per_s": 4.13, "transverse_sound_speed_km_per_s": 2.28, "mean_sound_speed_km_per_s": 2.54, "debye_temperature_K": 268, "minimum_lattice_thermal_conductivity_W_per_m_K": 0.61}, "ground_state": {"method": "r²SCAN", "program": "dft", "energy_above_hull_meV_per_atom": 39, "magnetic_order": "none"}, "notes_on_the_results": {"notes": ["The crystal is so anisotropic that its polycrystal's bulk modulus, and what follows from that, is only a rough guide."]}, "run_times": {"this_property": ["r²SCAN relaxation in a fixed cell for the elastic constants, 7 runs (12 atoms, 80 k-points): from 9 s (3 steps) to 16 s (5 steps) on 16 vCPUs (AMD EPYC), summing to 98 s."]}}